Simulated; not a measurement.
{"subject": "A step of wet etching: the Ge–H bond of GeH₃–H, attacked in water by H₂O₂ with F⁻, as an oxidant, with 3 further water molecules", "context": "The molecule can be a dissolved product of etching. The etchant is met in buffered HF with H₂O₂. Clusters and etchants are crossed systematically, so this needn't be a workable etch, and one step's rate isn't a film's etch rate.", "cluster_smiles": "[GeH3:1][H:2]", "etchant_smiles": "[OH:3][OH:4].[F-]", "numbered_atoms": "1 is the centre, 2 leaves it, and 3 or an atom like it attacks, and parts from 4. Protons on N, O, S and halogens are free to move, so the names are of the starting forms.", "total_charge": -1, "method": {"search": "A learned potential (OrbMol-v2), with a correction for the solvent that we fitted to DFT, searched at random for the complexes, intermediates and saddles, with protons passing directly or by way of the other molecules. It kept only paths on which the named etchant breaks the named bond, though a water may bind the centre too, and which leave the cluster's other bonds whole. So an attack by another of the molecules, on another bond or on a capping group may be faster. Most of that search ran on a quicker network that we taught to copy the potential, which then refined the lowest. A further search sought only a 1,2-shift, in which the oxidant's O binds one end of the bond, and the other end moves on to it as the oxidant splits. All structures are closed shells, so no path by way of radicals, or of the solid's own electrons and holes, was searched.", "structures_and_vibrations": "B3LYP-D4 in PySCF, in a C-PCM continuum of water with SMD's radii (but at least 2 Å for metals), then converged the lowest candidates, followed each saddle downhill to both its ends by relaxations in short steps, and gave the vibrations, by differences of its forces. Its basis is def2-SVP on H to F, and def2-TZVP on heavier atoms without the main groups' f functions, with diffuse functions on N, chalcogens and halogens. Every structure, vibration and energy here is from DFT or beyond. ", "energies": "Final energies are single points by PySCF, in the def2-TZVPD basis with density fitting, in SMD's continuum of water at 25 °C, with SMD18's radii for Br and I and at least 2 Å for each metal. Elements past Kr have def2's scalar-relativistic core potentials, and there is no other relativity, no spin–orbit coupling and no counterpoise correction. The second continuum is C-PCM, with 1.2 times the van der Waals radii (1.32 Å for H, and at least 2.4 Å for metals) and no surface tensions. The values in a vacuum are on the same structures. There most ions with two or more negative charges don't bind their last electrons, which only the basis holds in. CCSD(T) is a composite estimate of its basis limit in a vacuum, with ωB97M-V's solvation energy added: Hartree–Fock in quadruple zeta, MP2's correlation extrapolated from triple and quadruple zeta (both by PySCF), and Psi4's DLPNO-CCSD(T) less its local MP2 in triple zeta, with its normal cut-offs, but for a tight one on pairs and looser ones on triples. The bases are jun-cc-pV(n+d)Z for H, B to F and Al to Cl, cc-pwCVnZ for the d block, and aug-cc-pwCVnZ less its highest diffuse shell for the heavier p block, with core potentials from Cu on. The d block's outer cores and the heavier p block's d shells are correlated, and other cores are frozen. On 14 small reactions of ours, the local approximation was 0.014 eV (0.6% of their mean size) from canonical CCSD(T) on average, and at most 0.04 eV (3%), and bound every complex a little too weakly.", "charges_and_bond_orders": "Charges, Wiberg's bond orders (both in intrinsic atomic orbitals) and frontier levels are ωB97M-V's in SMD. Atoms are numbered by their lines in that point's own structure, and angles are in degrees.", "free_energies": "A free energy adds to each method's energy the zero-point and thermal terms of a rigid rotor and harmonic oscillator, with Grimme's free-rotor entropy for soft modes, at 1 mol/L. Each state is the lowest arrangement that was found for it, with no symmetry number or entropy of conformers, so values are for one bond. Changes of conformer and of hydrogen bonds, the moves of protons away from an intermediate's centre or within the reactants' and products' complexes, and a metal's uptake of water are all taken to be fast.", "barriers_and_rates": "The barrier is the largest rise in free energy along the path, from the separate reactants, their complex, or any intermediate that is reached before that rise's top. B3LYP-D4, with estimated thermal terms, judges which minima off the path are so reached. But where such a minimum seemed deep enough to raise the barrier, and its way in lay within about 30 kJ/mol of that top, ωB97M-V at 25 °C settles it for all methods. Every method's barrier is along the path that is lowest by ωB97M-V, which needn't be its own lowest. Rates are Eyring's, with no tunnelling or recrossing. The continuum is that of pure water at 25 °C at every temperature, which is a rough stand-in for a hot or concentrated bath, and its own entropy is counted in the energy. Bringing molecules together costs a gas's entropy here, so a barrier from the separate reactants probably grows too fast with temperature, by roughly 15 kJ/mol in 100 K, and these rates give no reliable activation energy."}, "known_errors": "These calculations missed their check against measurements, in every method. On 31 measured rates of molecules in water, ωB97M-V's barriers are 13 kJ/mol (17%) off on average, which is over a hundredfold in rate. It orders 49 of 53 clearly different pairs of molecules' rates rightly, but its differences are about as far off as the measured ones are large. Against 19 etch rates of Si, Ge and their compounds, each taken as one site's barrier, it's 27 kJ/mol (30%) off, and orders only 16 of 21 clear pairs rightly, so it doesn't predict selectivities. Its 22 activation energies are 30 kJ/mol (51%) too low on average. No molecule tested an oxidation, fluoride's attack on Si, or any bond of Si or Ge but Si–O, and nothing tested HfO₂, ZrO₂, a low-k film or any III–V compound but AlN. For bonds of Ge, ωB97M-V rightly makes SiGe slower than Si in TMAH, but with a barrier 40 kJ/mol (46%) too high. That of Ge in H₂O₂ is 57 (83%) too high, which wrongly makes it slower than Si there, though it really etches far faster. In our oxidations by peroxides, ωB97M-V is on average 14 kJ/mol (about 12% of the barrier) above CCSD(T) at 100 highest saddles whose O–O is over 1.7 Å, by up to 49, but on average level with it at 292 shorter ones. So a barrier with a long O–O is probably too high, and its choice between two mechanisms with unlike O–O lengths is unreliable. The products' complex is the lowest oxidised form that was found, which may lie further steps beyond the last saddle. In our own tests, three new searches in place of the one, with an earlier and less thorough way of following them up, moved 102 barriers by 4 kJ/mol (6%) on average, 13 of them by over 10, and by at most 26. Converging and vibrating the structures again in a triple-zeta basis on every atom moved 21 smaller cases' barriers by 1.2 kJ/mol (1.4%) on average, and by at most 4. The forces leave out the grid's response. Adding it, on a finer grid, moved 34 structures' free energies by 0.3 kJ/mol on average (0.4% of a typical barrier), and by at most 3.", "separate_reactants": {"about": "The zero of every level is the cluster alone at 1 mol/L, and the etchant together with its waters at 1 mol/L, each in the continuum. That leaves out the coming together of F⁻ and H₂O₂ from a dilute bath, whose free energy is −6 kJ/mol by ωB97M-V at 1 mol/L, from three waters round each. The etchant's waters are arranged as in a further search, for forms with fewer hydrogen bonds, whose softer vibrations lower the free energy. ", "cluster": {"centre": "Ge1", "centre's_charge": 0.4, "centre's_neighbours": [{"atoms": "Ge1–H2", "group": "H, which leaves", "length_ang": 1.539, "bond_order": 0.97, "charge": -0.1}, {"atoms": "Ge1–H3", "group": "H", "length_ang": 1.539, "bond_order": 0.97, "charge": -0.1, "angle_from_the_leaving_atom": 110}, {"atoms": "Ge1–H4", "group": "H", "length_ang": 1.539, "bond_order": 0.97, "charge": -0.1, "angle_from_the_leaving_atom": 109}, {"atoms": "Ge1–H5", "group": "H", "length_ang": 1.539, "bond_order": 0.97, "charge": -0.1, "angle_from_the_leaving_atom": 109}], "highest_filled_eV": -11.562, "lowest_empty_eV": 1.465}, "etchant_with_its_waters": {"molecules": "H₂O₂ + F⁻ + 3 H₂O", "highest_filled_eV": -10.671, "imaginary_modes_counted_as_real_per_cm": ["10i"]}}, "mechanism": "oxidation in one step", "lowest_path_found": [{"point": "the reactants' complex", "molecules": "H₂O₂ + GeH₄ + F⁻ + 3 H₂O", "free_energy_at_25_C_kJ_per_mol": {"ωB97M-V": 36.2, "PBE0-D3(BJ)": 32.1, "r²SCAN-D4": 32.5, "LC-ωPBE-D3(BJ)": 37.4, "CCSD(T)": 38.1, "ωB97M-V in C-PCM": 38.0}, "energy_without_thermal_terms_by_ωB97M-V_kJ_per_mol": -20.8, "centre": "Ge1", "centre's_charge": 0.39, "centre's_neighbours": [{"atoms": "Ge1–H2", "group": "H, which leaves", "length_ang": 1.539, "bond_order": 0.97, "charge": -0.1}, {"atoms": "Ge1–H9", "group": "H", "length_ang": 1.54, "bond_order": 0.97, "charge": -0.09, "angle_from_the_leaving_atom": 109}, {"atoms": "Ge1–H10", "group": "H", "length_ang": 1.537, "bond_order": 0.97, "charge": -0.1, "angle_from_the_leaving_atom": 110}, {"atoms": "Ge1–H11", "group": "H", "length_ang": 1.539, "bond_order": 0.97, "charge": -0.1, "angle_from_the_leaving_atom": 109}], "imaginary_modes_counted_as_real_per_cm": ["48i"]}, {"point": "saddle 1", "what": "Between the two ends of its descents, Ge1–O3 forms, H2–O3 forms, Ge1–H2 breaks, O3–O4 breaks and H13 moves from F5 to O4.", "unstable_mode_per_cm": "708i", "that_mode_mostly_changes": ["H2–O3"], "free_energy_at_25_C_kJ_per_mol": {"ωB97M-V": 182.2, "PBE0-D3(BJ)": 168.1, "r²SCAN-D4": 141.0, "LC-ωPBE-D3(BJ)": 206.0, "CCSD(T)": 183.6, "ωB97M-V in C-PCM": 186.8}, "energy_without_thermal_terms_by_ωB97M-V_kJ_per_mol": 125.6, "centre": "Ge1", "centre's_charge": 0.43, "centre's_neighbours": [{"atoms": "Ge1–H2", "group": "H, which leaves", "length_ang": 1.594, "bond_order": 0.75, "charge": -0.01}, {"atoms": "Ge1–O3", "group": "O(O)", "length_ang": 2.838, "bond_order": 0.14, "charge": -0.6, "hydrogen_bonds_accepted": 1, "angle_from_the_leaving_atom": 21}, {"atoms": "Ge1–H9", "group": "H", "length_ang": 1.537, "bond_order": 0.96, "charge": -0.09, "angle_from_the_leaving_atom": 108}, {"atoms": "Ge1–H10", "group": "H", "length_ang": 1.541, "bond_order": 0.96, "charge": -0.09, "angle_from_the_leaving_atom": 107}, {"atoms": "Ge1–H11", "group": "H", "length_ang": 1.536, "bond_order": 0.97, "charge": -0.09, "angle_from_the_leaving_atom": 109}], "other_changing_bonds": [{"atoms": "H2–O3", "length_ang": 1.459, "bond_order": 0.21}, {"atoms": "O3–O4", "length_ang": 1.72, "bond_order": 0.66}, {"atoms": "O4–H13", "length_ang": 1.082, "bond_order": 0.56}, {"atoms": "F5–H13", "length_ang": 1.316, "bond_order": 0.27}]}, {"point": "the products' complex", "molecules": "GeH₄O + F⁻ + 4 H₂O", "free_energy_at_25_C_kJ_per_mol": {"ωB97M-V": -320.3, "PBE0-D3(BJ)": -320.4, "r²SCAN-D4": -322.8, "LC-ωPBE-D3(BJ)": -317.6, "CCSD(T)": -327.0, "ωB97M-V in C-PCM": -322.0}, "energy_without_thermal_terms_by_ωB97M-V_kJ_per_mol": -396.2, "centre": "Ge1", "centre's_charge": 0.82, "centre's_neighbours": [{"atoms": "Ge1–H2", "group": "H(O), which leaves", "length_ang": 3.056, "bond_order": 0, "charge": 0.38}, {"atoms": "Ge1–O3", "group": "OH", "length_ang": 1.818, "bond_order": 0.76, "charge": -0.89, "hydrogen_bonds_accepted": 0}, {"atoms": "Ge1–H9", "group": "H", "length_ang": 1.539, "bond_order": 0.94, "charge": -0.11}, {"atoms": "Ge1–H10", "group": "H", "length_ang": 1.539, "bond_order": 0.93, "charge": -0.12}, {"atoms": "Ge1–H11", "group": "H", "length_ang": 1.536, "bond_order": 0.95, "charge": -0.11}]}], "barrier": {"at_25_C_kJ_per_mol": {"ωB97M-V": 182.2, "PBE0-D3(BJ)": 168.1, "r²SCAN-D4": 141.0, "LC-ωPBE-D3(BJ)": 206.0, "CCSD(T)": 183.6, "ωB97M-V in C-PCM": 186.8}, "range_over_the_methods_kJ_per_mol": 65.0, "that_range_as_percent_of_ωB97M-V's_barrier": 36, "by_ωB97M-V_it_runs": "from the separate reactants to saddle 1", "its_parts_by_ωB97M-V_kJ_per_mol": {"energy_in_a_vacuum": 117.8, "the_continuum": 7.7, "zero_point_energy": 3.3, "thermal_enthalpy": -5.9, "minus_T_times_entropy": 59.2}, "the_same_rise_by_the_structures'_B3LYP-D4_kJ_per_mol": 162.5}, "rates": [{"celsius": 25, "barrier_by_ωB97M-V_kJ_per_mol": 182.2, "log10_of_the_rate_per_second_with_1_mol_per_L_of_etchant_with_its_parts_together": {"ωB97M-V": -19.1, "PBE0-D3(BJ)": -16.7, "r²SCAN-D4": -11.9, "LC-ωPBE-D3(BJ)": -23.3, "CCSD(T)": -19.4, "ωB97M-V in C-PCM": -19.9}}, {"celsius": 80, "barrier_by_ωB97M-V_kJ_per_mol": 192.5, "log10_of_the_rate_per_second_with_1_mol_per_L_of_etchant_with_its_parts_together": {"ωB97M-V": -15.6, "PBE0-D3(BJ)": -13.5, "r²SCAN-D4": -9.5, "LC-ωPBE-D3(BJ)": -19.1, "CCSD(T)": -15.8, "ωB97M-V in C-PCM": -16.3}}], "rival_saddles": [{"between_the_same_states_as": "saddle 1", "point": "saddle 2", "what": "Between the two ends of its descents, Ge1–O4 forms, H2–O4 forms, Ge1–H2 breaks, O3–O4 breaks and H13 moves from O4 to F5.", "unstable_mode_per_cm": "844i", "that_mode_mostly_changes": ["H2–O4", "Ge1–H2"], "free_energy_at_25_C_kJ_per_mol": {"ωB97M-V": 184.7, "PBE0-D3(BJ)": 149.8, "r²SCAN-D4": 108.3, "LC-ωPBE-D3(BJ)": 212.9, "CCSD(T)": 154.6, "ωB97M-V in C-PCM": 185.5}, "energy_without_thermal_terms_by_ωB97M-V_kJ_per_mol": 134.1, "centre": "Ge1", "centre's_charge": 0.49, "centre's_neighbours": [{"atoms": "Ge1–H2", "group": "H, which leaves", "length_ang": 1.675, "bond_order": 0.57, "charge": 0.06}, {"atoms": "Ge1–O4", "group": "OH(O)", "length_ang": 2.885, "bond_order": 0.15, "charge": -0.48, "hydrogen_bonds_accepted": 0, "angle_from_the_leaving_atom": 11}, {"atoms": "Ge1–H9", "group": "H", "length_ang": 1.534, "bond_order": 0.96, "charge": -0.08, "angle_from_the_leaving_atom": 106}, {"atoms": "Ge1–H10", "group": "H", "length_ang": 1.534, "bond_order": 0.96, "charge": -0.08, "angle_from_the_leaving_atom": 107}, {"atoms": "Ge1–H11", "group": "H", "length_ang": 1.537, "bond_order": 0.96, "charge": -0.07, "angle_from_the_leaving_atom": 104}], "other_changing_bonds": [{"atoms": "H2–O4", "length_ang": 1.285, "bond_order": 0.36}, {"atoms": "O3–O4", "length_ang": 1.817, "bond_order": 0.58}, {"atoms": "O4–H13", "length_ang": 1.029, "bond_order": 0.66}], "other_imaginary_modes_counted_as_real_per_cm": ["10i"]}], "net_reaction": {"about": "That bond's reaction with the neutral reagent, between separate molecules in the continuum with no explicit water, each at 1 mol/L but for water, which is pure. The path's own products may differ from these, as by taking up water. Against eight measured equilibria, ωB97M-V's net reactions are 28 kJ/mol (109%) too favourable for the four in which HF replaces a borate's OH, and 6 (47%) off on average for the rest.", "smiles": "OO + [GeH4] >> O + [OH][GeH3]", "free_energy_at_25_C_kJ_per_mol": {"ωB97M-V": -356.0, "PBE0-D3(BJ)": -351.0, "r²SCAN-D4": -351.1, "LC-ωPBE-D3(BJ)": -356.7, "CCSD(T)": -365.7, "ωB97M-V in C-PCM": -348.2}, "energy_without_thermal_terms_by_ωB97M-V_kJ_per_mol": -372.4}, "starts_in_the_search": 11006, "doubts": ["Some of these results are doubtful; see the notes after them."], "series": ["Ge–H, with H or SiH₃ on the centre, in which what changes is the number of SiH₃ groups on the centre", "Ge–H, with H or GeH₃ on the centre, in which what changes is the number of GeH₃ groups on the centre", "GeH₃–H with each etchant"], "structures_ang": {"the separate cluster": ["Ge 0.000 0.000 -0.001", "H 1.130 0.026 -1.045", "H -1.244 -0.674 -0.605", "H -0.348 1.440 0.415", "H 0.462 -0.792 1.236"], "the reactants' complex": ["Ge 0.092 0.928 -2.404", "H 0.155 2.067 -1.371", "O -1.281 0.450 2.486", "O -1.811 0.787 1.183", "F 1.129 -0.123 1.944", "O -1.985 -1.687 0.106", "O 2.481 1.779 0.782", "O 0.718 -1.971 0.194", "H 0.162 1.524 -3.823", "H -1.223 0.152 -2.237", "H 1.285 -0.021 -2.196", "H -0.309 0.249 2.289", "H -1.960 -0.110 0.774", "H -2.365 -2.328 0.726", "H -1.008 -1.870 0.111", "H 1.963 2.015 -0.002", "H 1.956 1.054 1.218", "H 1.075 -1.641 -0.644", "H 0.925 -1.254 0.863"], "saddle 1": ["Ge 1.088 1.493 1.878", "H -0.350 1.756 1.245", "O -1.301 1.015 0.423", "O -2.600 0.360 -0.495", "F -1.483 -1.446 -1.604", "O 0.206 -2.317 0.245", "O 0.220 0.744 -1.853", "O 2.346 -0.885 -0.966", "H 2.154 1.927 0.859", "H 1.181 2.346 3.158", "H 1.226 0.001 2.217", "H -3.146 -0.004 0.223", "H -2.128 -0.481 -0.983", "H 0.070 -1.719 0.996", "H -0.447 -2.011 -0.437", "H -0.227 0.989 -1.001", "H -0.270 -0.070 -2.086", "H 1.729 -0.205 -1.317", "H 1.731 -1.493 -0.502"], "the products' complex": ["Ge -0.371 2.613 -0.529", "H 1.480 0.198 -0.816", "O 0.897 1.545 0.216", "O 1.709 -0.672 -1.223", "F -0.063 -0.155 1.915", "O -2.161 -0.680 0.501", "O 1.458 -2.112 1.166", "O -0.936 -1.364 -1.932", "H -1.272 3.149 0.598", "H -1.177 1.789 -1.548", "H 0.428 3.732 -1.213", "H 0.510 0.927 0.902", "H 1.744 -1.270 -0.442", "H -2.607 -1.437 0.907", "H -1.372 -0.495 1.088", "H 2.244 -2.121 1.732", "H 0.885 -1.372 1.521", "H 0.003 -1.132 -1.752", "H -1.398 -1.143 -1.092"], "saddle 2": ["Ge -2.845 0.778 0.106", "H -1.671 0.125 -0.895", "O 1.166 -0.774 -1.757", "O -0.464 -0.201 -1.196", "F 0.497 1.325 0.562", "O 1.574 -2.364 0.470", "O 2.658 1.452 -0.967", "O 0.590 -0.515 2.374", "H -2.558 0.237 1.512", "H -2.707 2.303 0.007", "H -4.169 0.258 -0.476", "H 0.839 -1.166 -2.584", "H -0.036 0.421 -0.497", "H 1.433 -1.852 -0.362", "H 1.225 -1.773 1.173", "H 2.334 0.680 -1.476", "H 1.930 1.544 -0.304", "H 0.536 0.233 1.712", "H -0.332 -0.711 2.599"]}, "notes_on_the_results": {"doubts": ["By PBE0-D3(BJ), r²SCAN-D4 and CCSD(T), saddle 2 is lower than saddle 1, so their own lowest path would cross that one."]}, "run_times": ["search by a learned potential (OrbMol-v2) plus a model of solvation, 3 runs (14 to 19 atoms): 145 to 1,060 s each on 16 vCPUs (AMD EPYC, Intel Xeon).", "convergence of saddles, with the descents to their ends, by B3LYP-D4 in C-PCM water, in PySCF, 2 runs (19 atoms): 572 to 834 s each on 4 vCPUs (AMD EPYC, Intel Xeon).", "relaxation of the lowest candidates by B3LYP-D4 in C-PCM water, in PySCF, 7 runs (3 to 19 atoms): 17 to 388 s each on 4 vCPUs (AMD EPYC).", "search by a learned potential (OrbMol-v2) plus a model of solvation (19 atoms): 222 s on 32 vCPUs (AMD EPYC).", "vibrations by B3LYP-D4 in C-PCM water, in PySCF, 4 runs (19 atoms): 203 to 278 s each on 16 vCPUs (AMD EPYC).", "def2-TZVPD single points in PySCF, in four functionals in SMD water, and in ωB97M-V also in C-PCM and a vacuum, 9 runs (3 to 19 atoms): 18 to 398 s each on 4 vCPUs (AMD EPYC, Intel Xeon).", "search by a learned potential (OrbMol-v2) plus a model of solvation, 4 runs (3 to 6 atoms): 10 to 60 s each on 4 vCPUs (AMD EPYC).", "vibrations by B3LYP-D4 in C-PCM water, in PySCF, 5 runs (3 to 14 atoms): 7 to 247 s each on 4 vCPUs (AMD EPYC)."]}